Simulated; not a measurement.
{"formula": "SrAcZn2", "space_group": "Fm-3m", "property": "optical response and colour of a metal", "method": {"name": "r²SCAN", "program": "dft", "known_error": "In our tests on 21 metals, its reflectance near 633 nm missed the measured one by 4 percentage points in the median, but by 19 to 28 in copper, TiN and AuAl₂, and in an earlier test by 38 in VN."}, "notes": ["The spectrum is that of independent particles, without local fields or spin–orbit coupling. The free electrons' damping isn't calculated, but taken as 0.1 eV. The transitions between bands are smeared by 0.1 eV, and their lifetimes, which would smooth peaks and dips, are left out.", "A reflectance is a flat surface's at normal incidence, and the colour is that of its mirror reflection in daylight. They and ε are means over polarisations. The film is free-standing and has that mean ε, and the sunlight is AM1.5G. The sphere is far smaller than the wavelength, and a value for a range is a mean over photon energy. The dip is the lowest clear local minimum from 390 to 750 nm, and its place is only rough.", "The lowest plasmon is taken as the first energy at which ε₁ rises through zero with an ε₂ under 2, or under 5 if that zero is sharp. The strongest peak of energy loss can lie far higher. Over 8 eV ε₁ often grazes zero, so the plasmon can be many eV wide, and another zero could have counted. Its energy hasn't been tested against measurement."], "structure": {"cell": {"a": 7.78}, "sites": [["Sr", "4a", 0, 0, 0], ["Ac", "4b", 0.5, 0.5, 0.5], ["Zn", "8c", 0.25, 0.25, 0.25]], "relaxed_in": "r²SCAN", "starting_structure": "a calculated one from the Materials Project"}, "values": {"unscreened_plasma_energy_of_free_electrons_eV": 4.58, "lowest_plasmon_eV": 10.56, "interband_onset_eV": null, "reflectance_percent": {"450 nm": 74, "550 nm": 62, "633 nm": 59, "650 nm": 58}, "permittivity_at_633_nm": {"ε1": -4.6, "ε2": 21}, "dip_in_reflectance": {"wavelength_nm": 690, "reflectance_percent": 58}, "interband_ε2": {"0.5 eV": 36, "0.75 eV": 48, "1 eV": 35, "1.25 eV": 24, "1.5 eV": 20, "2 eV": 20, "3 eV": 5.5, "5 eV": 3.3}, "plasmonic_quality_−ε1/ε2_at_633_nm": 0.22, "colour_CIELAB": {"L*": 83, "a*": 0, "b*": -9, "C*": 9}, "sunlight_absorbed_by_an_opaque_piece_percent": 35, "daylight_through_a_10_nm_film_percent": 21, "absorption_of_a_small_sphere_in_water_um2_per_um3": {"400 to 700 nm": 17, "700 to 1350 nm": 5.8}, "mean_interband_ε2_from_800_to_2500_nm": 34}, "ground_state": {"method": "r²SCAN", "program": "dft", "energy_above_hull_meV_per_atom": 11, "magnetic_order": "none"}, "notes_on_the_results": {"notes": ["With the transitions between bands, the lowest plasmon lies at 10.56 eV, where the mean ε₁ rises through zero and ε₂, with the free electrons' part, is 0.33.", "Up to 8 eV, the mean ε₂ of the transitions between bands has local peaks of 48 at 0.7 eV and 6.2 at 4.4 eV. It is already over 1 at 0.3 eV, the lowest energy that is looked at, so no onset is given. A clear window, in which it stays under 1 just above the plasmon, is looked for only where the plasmon lies under 5 eV.", "Between 0.5 and 5 eV, a small sphere of it in water absorbs with its most prominent peak at 3.44 eV, where its cross-section for each volume is 130 μm² per μm³ and ε is −3.6 + 2.8i. By 5 eV that cross-section has risen further, to 159. The sphere's plasmon needs ε₁ near −3.5 and a small ε₂."]}, "run_times": {"this_property": ["r²SCAN single point with independent-particle optics (4 atoms, 8×8×8 k-mesh, 50 empty bands, k·p interpolation between the k-points): 70 s on 4 vCPUs (AMD EPYC)."]}}